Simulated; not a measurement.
{"formula": "CrNi3P4", "space_group": "Pm", "property": "altermagnetism and spin splitting", "method": {"name": "r²SCAN", "program": "dft", "known_error": "Its classing of a given order agreed with a second analysis for all 137 antiferromagnets in our tests, so it is as sure as the calculated order and structure."}, "notes": ["The remaining notes are on the crystal's structure and ground state.", "r²SCAN puts the magnetic metals Cr, Fe and Co too low in energy beside many of their compounds, so one that has been made can seem unstable, most of all where that element is among its competing phases.", "r²SCAN can give a metal moments that are too large, or that the real one lacks, and can choose the wrong order."], "values": {"is_altermagnet": false, "largest_spin_moment_within_a_sphere_μB": 1.24}, "structure": {"cell": {"a": 5.123, "b": 3.287, "c": 5.783, "beta": 90.04}, "sites": [["Cr", "1a", 0, 0, 0], ["Ni", "1a", 0.496, 0, 0.9003], ["Ni", "1b", 0.0066, 0.5, 0.3991], ["Ni", "1b", 0.5082, 0.5, 0.483], ["P", "1a", 0.3058, 0, 0.2739], ["P", "1a", 0.8087, 0, 0.6203], ["P", "1b", 0.2054, 0.5, 0.7699], ["P", "1b", 0.6977, 0.5, 0.1178]], "relaxed_in": "r²SCAN", "starting_structure": "a calculated one, made by putting other elements into a structure from the Materials Project or the Crystallography Open Database and relaxing it with the learned potential PET-OMat"}, "ground_state": {"method": "r²SCAN", "program": "dft", "energy_above_hull_meV_per_atom": 68, "magnetic_order": "antiferromagnetic"}, "notes_on_the_results": {"notes": ["In the calculated order, spins are opposed in all of the Cr–Cr pairs at 3.29 Å. The real crystal's pattern can be another.", "It isn't an altermagnet, since a translation takes one spin's atoms to the other's, which makes the two spins' bands the same at every k-point. None of the orders that were searched is one."]}}